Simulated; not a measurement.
{"formula": "RhSiTe", "space_group": "P2_1/c", "property": "elastic stiffness", "method": {"name": "r²SCAN, from the stresses under strains of about 1% with the atoms relaxed, at 0 K", "program": "dft", "known_error": "In our tests of r²SCAN on semiconductors and insulators without moments, the bulk modulus was typically 6% from the measured one (167 crystals), and the shear modulus 4%, mostly too high (57)."}, "notes": ["The constants are the independent ones, in Voigt's notation, with x along a and y in the plane of a and b.", "The first three moduli are a polycrystal's, as Hill's means of Reuss's and Voigt's bounds, and they give the sound speeds and the Debye temperature. The hydrostatic bulk modulus is a single crystal's, in the limit of zero pressure. The minimum conductivity is Cahill's estimate of what vibrations alone would carry in the same solid fully disordered, at high temperature, and isn't the crystal's.", "An elastically stable crystal can still have unstable vibrations.", "The values leave out spin–orbit coupling."], "caution": "The crystal's structure or ground state is in some doubt; see the notes after the results.", "structure": {"cell": {"a": 6.38, "b": 6.286, "c": 6.354, "beta": 114.82}, "sites": [["Rh", "4e", 0.2111, 0.0149, 0.2091], ["Si", "4e", 0.142, 0.1475, 0.8341], ["Te", "4e", 0.3395, 0.6193, 0.147]], "relaxed_in": "r²SCAN", "starting_structure": "a calculated one from the Alexandria database"}, "values": {"bulk_modulus_GPa": 126, "shear_modulus_GPa": 79.0, "young_modulus_GPa": 196, "poisson_ratio": 0.24, "elastically_stable": true, "elastic_constants_GPa": {"C11": 225, "C12": 71.4, "C13": 68.9, "C22": 286, "C23": 65.6, "C33": 226, "C44": 71.9, "C55": 68.7, "C66": 93.6, "C15": 7.0, "C25": -15.4, "C35": -28.1, "C46": -22.3}, "density_g_per_cm3": 7.43, "hydrostatic_bulk_modulus_GPa": 124, "bulk_modulus_bounds_GPa": [124, 128], "shear_modulus_bounds_GPa": [75.7, 82.3], "universal_anisotropy_index": 0.47, "bulk_over_shear_modulus": 1.59, "young_moduli_along_x_y_z_GPa": [190, 252, 187], "linear_compressibilities_along_x_y_z_per_TPa": [2.75, 2.17, 3.13], "longitudinal_sound_speed_km_per_s": 5.58, "transverse_sound_speed_km_per_s": 3.26, "mean_sound_speed_km_per_s": 3.62, "debye_temperature_K": 402, "minimum_lattice_thermal_conductivity_W_per_m_K": 0.94}, "ground_state": {"method": "r²SCAN", "program": "dft", "energy_above_hull_meV_per_atom": 18, "magnetic_order": "none"}, "notes_on_the_results": {"notes": ["The remaining notes are on the crystal's structure and ground state.", "Another structure of this formula, one built by analogy in space group Pbca, lies 8 meV per atom below the crystal.", "Without spin–orbit coupling, a narrow gap in r²SCAN of a compound of Sb, Te, Hg or Tl can be too wide as well as too narrow."]}, "run_times": {"this_property": ["r²SCAN relaxation in a fixed cell for the elastic constants, 9 runs (12 atoms, 240 k-points): from 16 s (1 step) to 47 s (5 steps) on 16 vCPUs (AMD EPYC), summing to 5.2 min."]}}